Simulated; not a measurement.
{"formula": "SrGeO3", "space_group": "C2/c", "property": "refractive index and optical absorption", "method": {"name": "r²SCAN by independent particles, moved to HSE06's gap, without excitons, local fields, phonons or spin–orbit coupling", "program": "dft", "known_error": "In our tests on 54 crystals with direct gaps over 1.2 eV, it missed the refractive index measured below the gap by 3% on average, while Abbe numbers were about a quarter too high, and absorption near the edge was often only half the measured."}, "notes": ["The remaining notes are on the crystal's structure and ground state.", "The gap in r²SCAN is typically 20 to 30% too narrow, by our tests."], "values": {"refractive_index_at_long_wavelengths": 1.68, "electronic_permittivity": 2.83, "refractive_index_at_589_nm": 1.7, "refractive_index_at_589_nm_by_polarisation": {"along b": 1.67, "along a": 1.67, "perpendicular to the ab plane": 1.75}, "birefringence_at_long_wavelengths": 0.075, "birefringence_at_589_nm": 0.079, "abbe_number": 50, "onset_of_direct_absorption_at_1_per_μm_eV": 5.53, "onset_above_band_gap_eV": 0.25, "onset_of_direct_absorption_at_10_per_μm_eV": 6.27, "direct_absorption_at_589_nm_per_μm": 0, "efficiency_of_an_ideal_solar_cell_0.5_μm_thick_by_direct_absorption_percent": 0.0}, "structure": {"cell": {"a": 12.562, "b": 7.273, "c": 11.265, "beta": 111.34}, "sites": [["Sr", "4c", 0.25, 0.25, 0], ["Sr", "8f", 0.0858, 0.2437, 0.4993], ["Ge", "4e", 0, 0.8433, 0.25], ["Ge", "8f", 0.1295, 0.4525, 0.2463], ["O", "4e", 0, 0.3504, 0.25], ["O", "8f", 0.0506, 0.0612, 0.899], ["O", "8f", 0.1161, 0.3011, 0.7486], ["O", "8f", 0.1251, 0.4066, 0.0951], ["O", "8f", 0.2276, 0.4038, 0.3944]], "relaxed_in": "r²SCAN", "starting_structure": "a measured one from the Crystallography Open Database"}, "ground_state": {"method": "r²SCAN", "program": "dft", "energy_above_hull_meV_per_atom": 0, "magnetic_order": "none"}, "notes_on_the_results": {"notes": ["Every transition is moved up by 1.16 eV, which makes the least direct gap 5.34 eV, as in HSE06. The band gap in HSE06 is 5.28 eV, and without phonons nothing is absorbed between the two.", "The transition across r²SCAN's least direct gap, at Γ, is forbidden or nearly so: its Kane energy 2|p|²/m is under 0.01 eV. The first transition at that point whose mean Kane energy is 1 eV or more lies 0.18 eV higher.", "Some polarisation reaches 1 per μm at 5.52 eV, and at 5.85 eV all of them do, a spread of 0.33 eV.", "Up to 12 eV, the mean ε₂, smoothed, has peaks of 2.3 at 8.5 eV and 3.0 at 10.9 eV.", "The onsets share the error of HSE06's gap. In our tests on crystals other than halides to which it gave 4 to 6 eV, HSE06 missed 14 measured band gaps by 0.4 eV on average, nearly always too narrow, and 28 edges of absorption by as much, either way."]}, "run_times": {"this_property": ["HSE06 single point with band energies (30 atoms, 15 k-points, bands at 1 k-point): 3.4 min on 16 vCPUs (AMD EPYC).", "r²SCAN single point with independent-particle optics, 2 runs (30 atoms, 48 k-points): 28 s (1 k-point for the optics, 85 empty bands) and 6.6 min (128 empty bands) on 16 vCPUs (AMD EPYC).", "Together these used 2.8 vCPU-hours."]}}